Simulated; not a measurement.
{"formula": "Cs2TlAlF6", "space_group": "Fm-3m", "property": "band gap under pressure", "method": {"name": "r²SCAN, from cells of slightly less and more volume with the shape and atoms relaxed, at 0 K", "program": "dft", "known_error": "In our tests of r²SCAN on nine mostly stiff crystals without moments, the gap's dE/d ln V was on average 1.0 eV from the measured one and its dE/dP 7 meV per GPa, though a soft crystal's error per GPa can be many times that."}, "notes": ["The slopes leave out spin–orbit coupling, which can change them.", "The remaining notes are on the crystal's structure and ground state.", "Without spin–orbit coupling, the gap in r²SCAN of a halide of Tl or Pb is typically about 10% too narrow.", "With spin–orbit coupling a gap in r²SCAN is usually too narrow, so it needn't be nearer the real one than the gap without."], "caution": "Some of these results are doubtful; see the notes after them.", "values": {"gap_slope_with_pressure_meV_per_GPa": -32.6, "gap_slope_with_log_volume_eV": 1.41, "least_direct_gap_slope_with_log_volume_eV": 0.54, "hydrostatic_bulk_modulus_GPa": 43.2}, "structure": {"cell": {"a": 9.043}, "sites": [["Cs", "8c", 0.25, 0.25, 0.25], ["Tl", "4a", 0, 0, 0], ["Al", "4b", 0.5, 0.5, 0.5], ["F", "24e", 0.2985, 0, 0]], "relaxed_in": "r²SCAN", "starting_structure": "a calculated one from the Materials Project"}, "ground_state": {"method": "r²SCAN", "program": "dft", "energy_above_hull_meV_per_atom": 0, "band_gap_eV": 6.08, "band_gap_with_spin_orbit_eV": 5.36, "magnetic_order": "none"}, "notes_on_the_results": {"notes": ["With 2% less and more volume (steps of 0.02 in ln V), and the shape and atoms relaxed, the pressure changes by +0.91 and −0.82 GPa, which is a bulk modulus of 43.2 GPa.", "The r²SCAN gap changes by −30 meV when squeezed and by +26 meV when stretched, so dE/d ln V is 1.41 eV and dE/dP is −32.6 meV per GPa.", "The least direct gap changes by −12 meV when squeezed and by +9 meV when stretched, so its dE/d ln V is 0.54 eV and its dE/dP is −12.4 meV per GPa.", "A slope of under 1 eV in the volume is within the method's error, so even its sign is unsure."]}, "run_times": {"this_property": ["r²SCAN relaxation in a fixed cell, 3 runs (10 atoms, 6×6×6 k-mesh): from 10 s (1 step) to 16 s (3 steps) on 4 vCPUs (Intel Xeon), summing to 40 s.", "r²SCAN single point with band energies, 3 runs (10 atoms, 4×4×4 k-mesh, bands at 25 k-points): 7 to 10 s each on 4 vCPUs (Intel Xeon), summing to 26 s.", "Together these used 4.4 vCPU-minutes."]}}